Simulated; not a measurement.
{"material": "amorphous Si₆₃Al₁₆B₁₄Zr₇ oxide", "nominal_atomic_percent": {"Al": 5.61, "B": 4.91, "O": 64.91, "Si": 22.11, "Zr": 2.46}, "how_its_cells_were_made": "The learned potential PET-MAD-S 1.6 cooled 6 melts of about 99 atoms (starting temperature 4000 to 4500 K) at 110 to 120 K/ps, with its pressure corrected to DFT's, to 45% of their starting temperature, and then to 300 K in a few ps. VASP, in r²SCAN+rVV10 without spin, then relaxed each glass's atoms and volume at 0 K. Springs kept the hot anions from pairing. So fast a quench leaves more disorder than a real glass has, and the composition may really crystallise or unmix.", "cell": "Number 5 of 6. One cell's values scatter about the glass's.", "atoms_in_the_cell": {"Al": 6, "B": 4, "O": 63, "Si": 22, "Zr": 2}, "structure": {"method": "A learned potential's quench, last relaxed in r²SCAN+rVV10 by our DFT code.", "cubic_cell_side_angstrom": 11.068, "positions_angstrom": {"Al": [[6.26, 3.07, 8.28], [7.34, 2.36, 5.85], [8.51, 0.38, 4.15], [3.45, 6.92, 8.03], [1.57, 8.78, 1.6], [0.68, 4.06, 6.82]], "B": [[7.15, 5.17, 1.88], [9.44, 6.07, 5.55], [2.47, 0.29, 5.14], [1.44, 3.7, 1.81]], "O": [[6.02, 3.18, 5.11], [0.45, 9.71, 2.43], [5.87, 8.71, 2.71], [6.41, 6.31, 1.97], [4.78, 3.87, 8.04], [7.82, 9.51, 1.2], [8.91, 5.92, 6.82], [9.27, 9.7, 10.03], [4.96, 7.7, 0.33], [10.89, 8.6, 7.25], [0.29, 3.82, 2.48], [2.47, 4.64, 1.83], [10.74, 9.87, 5.01], [2.94, 1.54, 5.54], [3.47, 6.79, 6.31], [0.9, 10.2, 9.07], [9.55, 5.0, 4.71], [0.84, 1.68, 9.81], [10.54, 5.34, 10.95], [1.71, 0.22, 4.04], [0.48, 3.08, 5.41], [7.83, 0.77, 10.1], [1.33, 7.91, 5.17], [3.45, 0.88, 8.08], [7.5, 0.43, 5.66], [2.75, 10.29, 5.97], [7.7, 10.32, 8.0], [10.18, 0.76, 3.5], [4.49, 4.65, 3.54], [9.11, 3.03, 10.8], [7.03, 8.4, 10.06], [2.34, 8.35, 8.23], [8.52, 2.23, 4.54], [8.35, 9.64, 3.83], [2.96, 0.69, 10.85], [6.87, 0.19, 2.97], [4.84, 7.81, 8.65], [6.34, 1.53, 7.4], [8.08, 5.09, 0.89], [3.03, 9.5, 1.09], [5.11, 0.15, 1.15], [10.36, 3.91, 7.83], [0.9, 7.35, 1.0], [1.08, 5.7, 6.55], [5.16, 2.25, 2.8], [5.43, 10.11, 6.84], [3.06, 3.16, 10.01], [7.17, 1.95, 1.18], [6.97, 4.18, 2.79], [1.0, 1.1, 7.26], [3.82, 6.91, 2.48], [7.74, 3.55, 7.29], [9.87, 0.66, 8.46], [2.28, 3.32, 7.52], [1.65, 2.55, 1.07], [2.21, 5.71, 4.18], [2.93, 5.55, 8.92], [4.62, 9.88, 10.02], [9.82, 7.33, 5.16], [8.51, 5.11, 9.29], [6.59, 3.04, 9.95], [9.33, 7.55, 0.3], [0.22, 7.57, 9.59]], "Si": [[8.93, 4.63, 7.79], [5.68, 3.58, 3.62], [0.38, 0.64, 8.68], [3.23, 5.46, 2.98], [2.14, 2.05, 10.72], [10.82, 6.95, 11.02], [3.9, 10.59, 0.3], [9.07, 4.66, 10.76], [5.26, 7.42, 1.9], [8.68, 10.9, 9.13], [2.07, 6.51, 5.57], [2.49, 1.72, 7.08], [3.34, 4.04, 8.69], [0.23, 10.66, 3.7], [10.93, 8.4, 5.63], [5.42, 8.39, 10.03], [7.23, 9.61, 2.71], [7.69, 2.23, 10.76], [6.02, 1.18, 1.98], [8.35, 8.74, 10.96], [0.75, 8.65, 8.54], [6.7, 11.06, 6.99]], "Zr": [[10.26, 3.26, 4.04], [3.68, 10.0, 7.68]]}}, "density": {"method": "The volume that VASP's r²SCAN+rVV10 gave after the learned potential's quench.", "known_error": "It was 4% from the measured density (root mean square) in 45 oxide glasses and dense films.", "g_per_cm3": 2.47}, "thermal_conductivity": {"method": "Calculated by the harmonic theory of Allen and Feldman, in r²SCAN+rVV10 without spin, by our plane-wave PAW DFT code. That relaxed the cell's atoms again at its volume, to 0.003 eV/Å, and found its force constants by perturbation theory, at 500 eV and Γ. They were interpolated to 4×4×4 wavevectors, with the long-ranged forces of the Born charges. A mode's diffusivity sums its couplings to the others by the heat flux, and we gave that sum's delta function a Gaussian's standard deviation of 1.6 meV, which is four spacings of the lower half of the modes. The modes have Bose–Einstein statistics, and the structure is frozen at every temperature. Anharmonicity, the long free paths of sound waves, any electrons' heat and a film's interfaces are left out.", "known_error": "It usually reads low, and it failed its check on films. For about 55 bulk oxide glasses at room temperature, it gave a median 0.8 of the measured value, and 0.65 to 1.1 for eight in ten. About a quarter of those were measured as diffusivities, which we multiplied by our own heat capacities. For 19 oxide and nitride films the median was 0.8 too, but that range was 0.5 to 1.6, and it predicted the changes between one laboratory's films no better than assuming none. In–Zn and In–Ga–Zn oxides read 0.45 to 0.75, and no oxide of Hf or Zr could be checked. Other temperatures are nearly unchecked, and the cold values can be much lower still, as Si₃N₄'s was at 100 K.", "at_300_k_w_per_m_k": 0.845, "along_x_y_and_z_at_300_k_w_per_m_k": [0.834, 0.919, 0.783], "by_temperature_w_per_m_k": {"100 K": 0.423, "150 K": 0.586, "200 K": 0.7, "250 K": 0.783, "300 K": 0.845, "400 K": 0.932, "500 K": 0.986, "600 K": 1.02}}, "dielectric_response": {"method": "Perturbation theory in r²SCAN+rVV10 by our DFT code, on a shifted 2×2×2 mesh, with the ions' part from the harmonic modes at Γ. One soft mode can dominate that part in a cell.", "known_error": "These weren't themselves checked against measurements. In 356 oxide cells both constants were a median 2% above those of a method in VASP, whose static constant erred by about 25% against measured oxides. That one was 1.6 to 1.8 times too high for five of nine films with much La or Zr, and only 0.4 to 0.6 of the four highest measured constants, those of Nb₂O₅, SrTa₂O₆, LaLuO₃ and a bismuth borate.", "electronic_dielectric_constant": 2.33, "static_dielectric_constant": 4.77, "mean_born_charges_e": {"Al": 2.69, "B": 2.38, "O": -1.66, "Si": 3.22, "Zr": 4.11}}, "run_times": ["r²SCAN+rVV10 relaxation, perturbation theory with a field and Allen–Feldman sums in our DFT code (97 atoms): 387 s on 16 vCPUs (AMD EPYC)."]}